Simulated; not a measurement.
{"formula": "NaTl4Cl5", "space_group": "C2/m", "property": "Bader charges", "method": {"name": "r²SCAN+rVV10, with Bader's analysis of the density", "program": "our DFT code", "known_error": "In our tests on over 100 crystals, our DFT code's and VASP's mean charges of an element differed by 0.01 e in the median, and by about 0.3 e at most, in perchlorates, where our DFT code's match a calculation with all the electrons."}, "notes": ["A Bader charge is not an oxidation state: in a salt it's usually smaller, and in an alloy it also counts how the atoms share the space.", "Our own script averages the atoms' charges, and gives any maximum of the density on a bond between two like atoms of a non-metal or metalloid to those atoms.", "The values leave out spin–orbit coupling.", "The remaining notes are on the crystal's structure and ground state.", "Without spin–orbit coupling, the gap in r²SCAN+rVV10 of a halide of Tl or Pb is typically about 10% too narrow.", "With spin–orbit coupling a gap in r²SCAN+rVV10 is usually too narrow, so it needn't be nearer the real one than the gap without."], "values": {"mean_charges_e": {"Na": 0.88, "Tl": 0.72, "Cl": -0.75}, "mean_basin_volumes_Å3": {"Na": 9.4, "Tl": 31.3, "Cl": 32.2}}, "structure": {"cell": {"a": 14.832, "b": 4.268, "c": 10.869, "beta": 120.7}, "sites": [["Na", "2a", 0, 0, 0], ["Tl", "4i", 0.1982, 0, 0.8155], ["Tl", "4i", 0.3902, 0, 0.5981], ["Cl", "2c", 0, 0, 0.5], ["Cl", "4i", 0.1871, 0, 0.2623], ["Cl", "4i", 0.4242, 0, 0.0976]], "relaxed_in": "r²SCAN+rVV10", "starting_structure": "a calculated one, made by putting other elements into a structure from the Materials Project or the Crystallography Open Database and relaxing it with the learned potential PET-OMat"}, "ground_state": {"method": "r²SCAN+rVV10", "program": "our DFT code", "energy_above_hull_meV_per_atom": 38, "magnetic_order": "none"}, "run_times": {"this_property": ["Our DFT code, r²SCAN+rVV10 single point with Bader charges (10 atoms, 144 k-points): 9 s on 16 vCPUs (Intel Xeon)."]}}